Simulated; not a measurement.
{"formula": "Mn4Ta2O9", "space_group": "P-3c1", "property": "vacancy", "of": {"defect": "Mn vacancy", "site": ["Mn", "4d", "1/3", "2/3", 0.3036], "charge": 0}, "method": {"name": "r²SCAN+U (U = 1.7 eV on Mn) supercell, relaxed in a fixed cell", "program": "dft", "known_error": ""}, "notes": ["It is in an antiferromagnetic supercell of 120 atoms that repeats every 10.6 Å.", "With a U, the energy of elemental Mn has a shift that is fitted to measured formation enthalpies.", "In the compound the chemical potential of Mn is at most its element's, and wherever it is lower, the vacancy costs less by as much.", "Only the neutral defect was calculated, though in a crystal with a gap a charged one may cost less.", "An element's sites are numbered in the order in which the structure lists them.", "The values leave out spin–orbit coupling.", "The remaining notes are on the crystal's structure and ground state.", "In our tests on oxides of divalent Mn or Ni, the gap in r²SCAN with a U was mostly too narrow, by up to 1.8 eV.", "r²SCAN+U can choose the wrong magnetic order, or give one to a crystal that really has none."], "structure": {"cell": {"a": 5.324, "c": 14.351}, "sites": [["Mn", "4d", "1/3", "2/3", 0.0185], ["Mn", "4d", "1/3", "2/3", 0.3036], ["Ta", "4c", 0, 0, 0.1432], ["O", "6f", 0.2769, 0, 0.25], ["O", "12g", 0.0274, 0.3353, 0.9139]], "relaxed_in": "r²SCAN+U (U = 1.7 eV on Mn)", "starting_structure": "a calculated one from the Materials Project"}, "values": {"formation_energy_with_its_atom_put_in_its_element_eV": 3.34, "element_as": "Mn's fitted energy", "change_of_net_moment_muB": 3.0}, "ground_state": {"method": "r²SCAN+U", "program": "dft", "energy_above_hull_meV_per_atom": 0, "magnetic_order": "antiferromagnetic"}, "notes_on_the_results": {"notes": ["Of the sites that DFT relaxed, the cheapest is Mn2.", "Relaxing moves the nearest atoms: 6 O by 0.13 to 0.29 Å outwards. The distances that shorten by 0.4 Å or more, to under 3.6 Å, are 3 O–O from 3.36 to 2.83 Å.", "The crystal's gap in r²SCAN+U is 3.14 eV, and the vacancy leaves 2.0 empty states in it, about 1.5 eV above the valence band, and 3.0 empty states in it, about 2.4 eV above the valence band.", "If Mn's charge in the crystal is +2, as was assumed, its vacancy leaves two holes. A U can hold them on single atoms, so relaxations were started with them on chosen atoms, and with none chosen. In the lowest, they go mainly to 1 Mn at 6.3 Å from the empty site. The moment within that atom's sphere is 2.5 μB, against 4.1 in the crystal. Of the three starts, two ended in that state. The start on 1 Mn at 3.1 Å and 1 Mn at 4.1 Å ended with them on 1 Mn at 5.3 Å and 1 Mn at 6.3 Å, 0.23 eV higher, and with a net moment of 5.0 μB in the cell against the lowest's 3.0. No start put a lone hole on a single anion. Other placements may be lower.", "A learned potential (PET-OMat) gave DFT its first guesses, and found no other low minimum by pushing the atoms around this vacancy. Four further starting structures for DFT, on one of the sites, had a new bond between two of the vacancy's anions, or one anion moved into the empty site. Those gave no clearly lower form. Also relaxed: Mn2 from a starting structure with an anion in the empty site, 0.22 eV higher (its largest move is O's 0.27 Å); Mn2 from a starting structure with bonded anions, 0.35 eV higher (its largest move is O's 0.27 Å); Mn1, 0.40 eV higher (its largest move is O's 0.33 Å)."]}, "run_times": {"this_property": ["The learned potential PET-OMat, relaxations of a supercell with a vacancy (119 atoms, 2 defect positions): 91 s on 16 vCPUs (Intel Xeon).", "r²SCAN+U relaxation in a fixed cell, 17 runs (9 k-points, spin-polarised): from 3.1 min (120 atoms, 6 steps) to 29 min (119 atoms, 20 steps) on 16 vCPUs, summing to 3.5 h.", "r²SCAN+U relaxation in a fixed cell, 3 runs (119 atoms, 9 k-points, spin-polarised): from 16 s (8 steps) to 30 s (17 steps) on one H100 GPU, summing to 73 s.", "r²SCAN+U single point (30 atoms, 36 k-points, spin-polarised): 49 s on 4 vCPUs (Intel Xeon Platinum 8375C).", "r²SCAN+U single point (30 atoms, 72 k-points, spin-polarised): 23 s on 16 vCPUs (AMD EPYC).", "r²SCAN+U single point (119 atoms, 18 k-points, spin-polarised): 9.9 min on 16 vCPUs (Intel Xeon).", "Together these used 60 vCPU-hours and 73 s of an H100.", "Its runs, timed or not, include those on the perfect crystal, but not any shared ones behind its element's energy."]}}